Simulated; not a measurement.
{"formula": "Cs2MgGe3Se8", "space_group": "P2_12_12_1", "property": "relaxed structure and ground state", "method": {"name": "r²SCANh", "program": "dft", "in_general": "The crystal is relaxed with density functional theory in a plane-wave PAW code, using r²SCANh, a hybrid of r²SCAN with a tenth of exact exchange, with spin. DFT starts from a learned potential's guess (PET-MAD or PET-OMat) where that lies near the starting structure, and from the starting structure too where the guess goes far. A few collinear magnetic orders are tried wherever a moment survives, and the relaxation keeps the starting symmetry unless such an order lowers it. All this is at 0 K, for perfectly ordered crystals, without zero-point energy, spin–orbit coupling, a Hubbard U or long-range dispersion forces. Here r²SCAN relaxes each crystal first and searches its magnetic orders. r²SCANh then relaxes it again on a coarser k-mesh, and its energy is corrected to the usual mesh by the change that r²SCAN shows between the two. That leaves an error of about 2 meV per atom in an insulator, and up to 20 in a metal. Where both functionals give a crystal no moments and a gap of over 0.15 eV, and r²SCAN shows that the coarser mesh displaces its structure, that is corrected in the same way."}, "values": {"volume_Å3_per_atom": 32.65, "density_g_per_cm3": 4.14, "formation_energy_eV_per_atom": -0.877, "band_gap_eV": 2.6, "least_direct_gap_eV": 2.6, "magnetic_order": "none"}, "structure": {"cell": {"a": 7.735, "b": 13.219, "c": 17.883}, "sites": [["Cs", "4a", 0.223, 0.1979, 0.3491], ["Cs", "4a", 0.2436, 0.1277, 0.9446], ["Mg", "4a", 0.0163, -0.0012, 0.6513], ["Ge", "4a", 0.0166, 0.5277, 0.3466], ["Ge", "4a", 0.2328, 0.5502, 0.6788], ["Ge", "4a", 0.2418, 0.5531, 0.0182], ["Se", "4a", 0.0006, 0.4113, 0.4508], ["Se", "4a", 0.0022, 0.9192, 0.262], ["Se", "4a", 0.0053, 0.1193, 0.7642], ["Se", "4a", 0.0113, 0.1123, 0.5332], ["Se", "4a", 0.2131, 0.3769, 0.6398], ["Se", "4a", 0.2296, 0.1277, 0.1508], ["Se", "4a", 0.2356, 0.3794, 0.0557], ["Se", "4a", 0.2377, 0.3737, 0.8451]], "relaxed_in": "r²SCANh", "starting_structure": "a measured one from the Crystallography Open Database", "before_relaxation": {"space_group": "P2_12_12_1", "cell": {"a": 7.663, "b": 12.724, "c": 17.772}, "sites": [["Cs", "4a", 0.2306, 0.1874, 0.3483], ["Cs", "4a", 0.2442, 0.1261, 0.9462], ["Mg", "4a", 0.0193, 0.001, 0.6524], ["Ge", "4a", 0.0168, 0.5255, 0.3467], ["Ge", "4a", 0.235, 0.5501, 0.6776], ["Ge", "4a", 0.2399, 0.56, 0.017], ["Se", "4a", 0, 0.4027, 0.4497], ["Se", "4a", 0.0038, 0.9127, 0.2622], ["Se", "4a", 0.0089, 0.1212, 0.7677], ["Se", "4a", 0.0154, 0.1207, 0.5353], ["Se", "4a", 0.221, 0.3694, 0.6402], ["Se", "4a", 0.2285, 0.1313, 0.1501], ["Se", "4a", 0.2341, 0.3796, 0.053], ["Se", "4a", 0.2365, 0.3719, 0.8435]]}}, "measured": ["Measured at an unlisted temperature: a = 7.663 Å, b = 12.724 Å and c = 17.772 Å (Morris et al., Chemistry of Materials, 2013; COD 4001805). The relaxed volume is 5.5% larger. In the measured cell, the relaxed fractional coordinates put every atom within 0.15 Å of its measured place. One Cs atom's nearest Cs in the measured crystal lies at 4.36 Å, and in the relaxed one those two lie 4.64 Å apart. Either the calculation or the measurement may be at fault, since published coordinates are often much less sure than the cell."], "notes_on_the_results": {"notes": ["Relaxed Cs₂MgGe₃Se₈: space group P2_12_12_1, 56 atoms in the primitive cell, 32.65 Å³ per atom, 4.14 g/cm³", "Neighbours: Cs1 has 10 Se at 3.67 to 4.42 Å [1 more Se at 4.93 Å]. Cs2 has 9 Se at 3.69 to 4.02 Å. Mg has 4 Se (2 at 2.57, 1 at 2.58 and 1 at 2.59 Å) [MgSe₄ tetrahedron, angles 100 to 115°]. Ge1, Ge2 and Ge3 have 4 Se at 2.29 to 2.42 Å [GeSe₄ tetrahedron, angles 96 to 117°]. Se1 has 2 Ge at 2.38 and 2.42 Å (103° apart) and 3 Cs (1 at 3.77, 1 at 3.90 and 1 at 4.42 Å). Se2 and Se7 have 2 Ge at 2.37 to 2.42 Å (83 to 102° apart) and 3 Cs at 3.81 to 4.35 Å. Se3 and Se6 have 1 Ge at 2.29 to 2.32 Å, 1 Mg at 2.57 to 2.58 Å and 2 Cs at 3.67 to 3.84 Å. Se4 has 1 Ge at 2.30 Å, 1 Mg at 2.59 Å and 3 Cs (1 at 3.85, 1 at 3.96 and 1 at 4.02 Å). Se5 has 2 Ge at 2.39 and 2.40 Å (83° apart) and 2 Cs at 3.92 and 4.07 Å. Se8 has 1 Ge at 2.30 Å, 1 Mg at 2.57 Å and 1 Cs at 3.71 Å. The shortest Ge–Ge distance is 3.19 Å and Mg–Ge 3.66 Å.", "Formation energy: −0.877 eV per atom, from bcc Cs (space group Im-3m), hcp Mg (space group P6_3/mmc), Ge (space group Fd-3m) and trigonal Se (space group P3_121).", "Magnetism: no moments.", "r²SCAN had relaxed the crystal to 32.74 Å³ per atom.", "Band gap (r²SCANh): 2.60 eV, direct, at a point near k = (0, 0.22, 0). The valence bands are as high at Γ, to within 0.01 eV. On this structure r²SCAN's gap is 2.00 eV, and direct. Here k is in the reciprocal axes of the conventional cell."]}, "run_times": {"this_calculation": ["The learned potential PET-MAD, first guess at the structure, which DFT may not use (56 atoms): 18 s on 4 vCPUs (AMD EPYC).", "r²SCAN single point, 4 runs (56 atoms): from 46 s (6 k-points, spin-polarised) to 3.0 min (45 k-points) on 16 vCPUs, summing to 7.2 min.", "r²SCAN single point, 2 runs (56 atoms, 2 k-points): 29 s each on 4 vCPUs (AMD EPYC).", "r²SCAN relaxation, 3 runs (56 atoms): from 29 s (2 k-points, 5 steps) to 4.3 min (45 k-points, 6 steps) on 16 vCPUs, summing to 5.6 min.", "r²SCANh relaxation (56 atoms, 2 k-points, 6 steps): 2.4 min on 32 vCPUs (Intel Xeon).", "r²SCANh single point (56 atoms, 2 k-points): 63 s on 32 vCPUs (Intel Xeon).", "r²SCAN single point with band energies, 2 runs (56 atoms, 6 k-points): 61 s (bands at 13 k-points) and 2.2 min (bands at 28 k-points) on 16 vCPUs.", "r²SCANh single point with band energies (56 atoms, 4 k-points, bands at 2 k-points): 6.8 min on 32 vCPUs (Intel Xeon).", "Together these used 9.8 vCPU-hours."]}}